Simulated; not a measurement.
{"formula": "NaW2O5(AsO4)", "space_group": "P2_12_12_1", "property": "orbital make-up of the electronic states", "method": {"name": "r²SCAN, with Löwdin's projections of the states", "program": "our DFT code", "known_error": "In our tests on 61 crystals, our DFT code and VASP agreed within 0.05 eV on a centre and 1 point on a share nine times in ten, but another choice of orbitals often changes a share by 10 to 60% of itself, and typically moves a centre by 0.1 eV, or by 0.3 for an early metal's d and 0.7 for a metal's p."}, "notes": ["Our DFT code projects the states on free atoms' orbitals, made orthogonal by Löwdin's method, and our own script averages over energy, so counts and shares are approximate.", "A shell's centre is the mean energy of the middle 80% of its filled states, over all its element's atoms, and its marks are the means around their 10% and 90% points. Its count includes its share of the bonds, so a formally empty shell has one too.", "What a shell has below the lowest energy that is counted, as in the 2s bands of N, O and F, is left out, so its count can be short.", "Energies are from the valence-band top, and states are counted down to −12 eV, or −17 for As 4s. A shell may have gaps between its marks, so its centre is a mean and needn't be a level. Weight in a distant band can pull a mark far out, and the centre too.", "The shares of the highest filled and the lowest empty state are means over any states that are degenerate with them. Those within 0.3 eV can differ, since a flatter band nearby can outweigh that state.", "The rest of the states lies in shells that aren't named, such as most elements' outer s, or in no orbital, as between the atoms. Most metals' empty p shells aren't projected on, so their neighbours' counts and shares take in part of that weight.", "These states are calculated without spin–orbit coupling, which would split W 5d.", "The remaining notes are on the crystal's structure and ground state.", "The gap in r²SCAN is typically 20 to 30% too narrow, by our tests."], "structure": {"cell": {"a": 4.91, "b": 8.693, "c": 16.613}, "sites": [["Na", "4a", 0.18, 0.0179, 0.3908], ["W", "4a", 0.1116, 0.1091, 0.6547], ["W", "4a", 0.1389, 0.6178, 0.4567], ["As", "4a", 0.1308, 0.2292, 0.2293], ["O", "4a", 0.0131, 0.2709, 0.1381], ["O", "4a", 0.048, 0.7514, 0.8991], ["O", "4a", 0.1048, 0.649, 0.7457], ["O", "4a", 0.1048, 0.7521, 0.1965], ["O", "4a", 0.1295, 0.4466, 0.8708], ["O", "4a", 0.1356, 0.9726, 0.0822], ["O", "4a", 0.1542, 0.2028, 0.9781], ["O", "4a", 0.2195, 0.4987, 0.0285], ["O", "4a", 0.2206, 0.0453, 0.2437]], "relaxed_in": "r²SCAN", "starting_structure": "a calculated one from the Materials Project"}, "values": {"filled_shells": {"W 5d": {"electrons_per_atom": 3.0, "centre_eV": -4.17, "lower_mark_eV": -6.1, "upper_mark_eV": -2.3}, "As 4s": {"electrons_per_atom": 0.5, "centre_eV": -8.77, "lower_mark_eV": -9.0, "upper_mark_eV": -6.2}, "As 4p": {"electrons_per_atom": 1.1, "centre_eV": -4.79, "lower_mark_eV": -6.4, "upper_mark_eV": -2.2}, "O 2p": {"electrons_per_atom": 4.8, "centre_eV": -2.47, "lower_mark_eV": -5.5, "upper_mark_eV": -0.6}}, "shares_within_0.3_eV_of_the_valence_band_top_percent": {"O 2p": 99, "the rest": 1}, "shares_within_0.3_eV_of_the_conduction_band_bottom_percent": {"W 5d": 78, "O 2p": 19, "As 4p": 1, "the rest": 2}, "shares_of_the_highest_filled_state_percent": {"O 2p": 99, "the rest": 1}, "shares_of_the_lowest_empty_state_percent": {"W 5d": 81, "O 2p": 16, "As 4p": 1, "the rest": 2}}, "ground_state": {"method": "r²SCAN", "program": "our DFT code", "energy_above_hull_meV_per_atom": 0, "magnetic_order": "none"}, "run_times": {"this_property": ["Our DFT code, r²SCAN single point with density of states (52 atoms, 45 k-points, 308-point k-mesh for the density of states): 5.2 min on 16 vCPUs (AMD EPYC)."]}}